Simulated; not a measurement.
{"formula": "AlOCl", "space_group": "Pca2_1", "property": "surface energy and band edges", "of": {"face": "(0 1 0)", "termination": "Cl, with Al at 1.94 Å beneath it as cut"}, "method": {"name": "r²SCAN+rVV10 on a slab, with HSE06 for the band edges that are marked so", "program": "dft", "known_error": "In our tests on ten faces, ionisation energies were on average 0.4 eV off in HSE06 and 0.8 in r²SCAN, and up to 1.1 and 1.7 too low (MgO), and seven faces' affinities 0.3 and 0.4 eV off on average, and up to 0.9 and 1.2; the surface energy is untested."}, "notes": ["Layers, chains or molecules can stay where the learned potential left them, with forces under the limit, so the outer atoms' moves are unsure.", "The cut breaks no bond between nearest neighbours.", "The slab is bare and stoichiometric. A learned potential (PET-OMat) chose its cut and starting positions, from which r²SCAN+rVV10 relaxed it, with its middle held. A reconstruction may have been missed.", "The remaining notes are on the crystal's structure and ground state.", "The gap in r²SCAN+rVV10 is typically 20 to 30% too narrow, by our tests."], "values": {"surface_energy_J_per_m2": 0.092, "cleavage_energy_meV_per_A2": 11.5, "ionisation_energy_eV": 8.38, "electron_affinity_eV": 3.61, "ionisation_energy_hse06_eV": 9.0, "electron_affinity_hse06_eV": 3.38, "gap_at_face_eV": 4.77, "tensile_surface_stress_averaged_over_directions_N_per_m": 0.0, "outer_atoms_move_out_from_slab_middle_A": {"Cl": 0.01}}, "structure": {"cell": {"a": 5.491, "b": 8.154, "c": 4.918}, "sites": [["Al", "4a", 0.0884, 0.0986, 0], ["O", "4a", 0.1266, 0.0405, 0.3472], ["Cl", "4a", 0.006, 0.6637, 0.3947]], "relaxed_in": "r²SCAN+rVV10", "starting_structure": "a calculated one from the Materials Cloud three-dimensional crystals database, as copied in the data set Massive Atomic Diversity", "slab": {"atoms": 36, "thickness_A": 24.5, "surface_cell": {"a": 4.92, "b": 5.49, "gamma": 90.0}}}, "ground_state": {"method": "r²SCAN+rVV10", "program": "dft", "energy_above_hull_meV_per_atom": 40, "magnetic_order": "none"}, "notes_on_the_results": {"notes": ["The remaining notes are on the crystal's structure and ground state.", "Another structure of this formula, one from the Materials Project in space group Pmmn, lies 35 meV per atom below the crystal."]}, "run_times": {"this_property": ["The learned potential PET-OMat, first guess at the structure, which DFT may not use (12 atoms): 9 s on 4 vCPUs (Intel Xeon).", "The learned potential PET-OMat, screening and relaxations of candidate slabs (at most 128 atoms, 13 faces): 4.4 min on 16 vCPUs (AMD EPYC).", "r²SCAN+rVV10 relaxation in a fixed cell, 2 runs (12 k-points, cell with vacuum): 9 s (36 atoms, 2 steps) and 15 s (24 atoms, 4 steps) on 16 vCPUs.", "r²SCAN+rVV10 single point, 3 runs: from 13 s (24 atoms, 9 k-points, cell with vacuum) to 50 s (24 atoms, 20 k-points, cell with vacuum) on 4 vCPUs (Intel Xeon), summing to 82 s.", "r²SCAN+rVV10 single point (36 atoms, 20 k-points, cell with vacuum): 9 s on 16 vCPUs (AMD EPYC).", "r²SCAN+rVV10 single point with band energies (36 atoms, 20 k-points, bands at 28 k-points, cell with vacuum): 38 s on 16 vCPUs (Intel Xeon).", "r²SCAN+rVV10 single point with band energies, 2 runs (12 atoms, bands at 1 k-point): 6 s (24 k-points) and 22 s (54 k-points) on 4 vCPUs (Intel Xeon).", "HSE06 single point with band energies (12 atoms, 24 k-points, bands at 1 k-point): 10 s on 16 vCPUs (AMD EPYC).", "HSE06 single point (24 atoms, 9 k-points, cell with vacuum): 14 s on 16 vCPUs (AMD EPYC).", "Together these used 1.7 vCPU-hours."]}}